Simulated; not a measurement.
{"formula": "Hf3SnC2", "space_group": "P6_3/mmc", "property": "orbital make-up of the electronic states", "method": {"name": "r²SCAN, with Löwdin's projections of the states", "program": "our DFT code", "known_error": "In our tests on 61 crystals, our DFT code and VASP agreed within 0.05 eV on a centre and 1 point on a share nine times in ten, but another choice of orbitals often changes a share by 10 to 60% of itself, and typically moves a centre by 0.1 eV, or by 0.3 for an early metal's d and 0.7 for a metal's p."}, "notes": ["Our DFT code projects the states on free atoms' orbitals, made orthogonal by Löwdin's method, and our own script averages over energy, so counts and shares are approximate.", "A shell's centre is the mean energy of the middle 80% of its filled states, over all its element's atoms, and its marks are the means around their 10% and 90% points. Its count includes its share of the bonds, so a formally empty shell has one too.", "Energies are from the Fermi level, and states are counted down to −17 eV. A shell may have gaps between its marks, so its centre is a mean and needn't be a level. Weight in a distant band can pull a mark far out, and the centre too.", "Densities of states are of both spins, and are converged to about 5%, except beside narrow peaks and in dips. Those at the Fermi level are averaged over about 0.1 eV, so beside a steep edge they take in its tail.", "The rest of the states lies in shells that aren't named, such as most elements' outer s, or in no orbital, as between the atoms. Most metals' empty p shells aren't projected on, so their neighbours' counts and shares take in part of that weight.", "These states are calculated without spin–orbit coupling, which would split Hf 5d and Sn 5p."], "structure": {"cell": {"a": 3.325, "c": 19.699}, "sites": [["Hf", "2a", 0, 0, 0], ["Hf", "4f", "1/3", "2/3", 0.1282], ["Sn", "2b", 0, 0, 0.25], ["C", "4f", "1/3", "2/3", 0.5697]], "relaxed_in": "r²SCAN", "starting_structure": "a calculated one from the Open Quantum Materials Database"}, "values": {"filled_shells": {"Hf 5d": {"electrons_per_atom": 2.9, "centre_eV": null, "lower_mark_eV": null, "upper_mark_eV": -1.0}, "Sn 5s": {"electrons_per_atom": 1.4, "centre_eV": -7.92, "lower_mark_eV": -10.3, "upper_mark_eV": -3.7}, "Sn 5p": {"electrons_per_atom": 2.8, "centre_eV": -3.44, "lower_mark_eV": null, "upper_mark_eV": -1.5}, "C 2p": {"electrons_per_atom": 3.3, "centre_eV": -3.73, "lower_mark_eV": -5.6, "upper_mark_eV": -2.5}}, "states_at_the_fermi_level_per_eV_per_atom": 0.26, "mean_states_per_eV_per_atom_in_ranges_from_the_fermi_level": {"−1.5 to 0 eV": 0.2, "−0.3 to 0 eV": 0.23, "0 to 0.3 eV": 0.26, "0 to 1.5 eV": 0.36}, "shares_at_the_fermi_level_percent": {"Hf 5d": 75, "Sn 5p": 11, "C 2p": 7, "Sn 5s": 1, "the rest": 5}, "states_at_the_fermi_level_per_eV_per_atom_of_its_element": {"Hf 5d": 0.39, "Sn 5s": 0.02, "Sn 5p": 0.17, "C 2p": 0.057}}, "ground_state": {"method": "r²SCAN", "program": "our DFT code", "energy_above_hull_meV_per_atom": 0, "magnetic_order": "none"}, "notes_on_the_results": {"notes": ["Part of Hf 5d lies far down, among the s bands, which pull its lower mark down to −9.4 eV, and can pull its centre too, which comes out at −3.68 eV, so neither is given as a value.", "Part of Sn 5p lies far down, among the s bands, which pull its lower mark down to −7.6 eV, so that isn't given as a value.", "Within 1.5 eV of the Fermi level the density of states, per eV and atom and averaged over about 0.1 eV, is highest (0.52) at +0.95 eV. Within 1.5 eV of the Fermi level it is lowest (0.16) at −0.80 eV."]}, "run_times": {"this_property": ["Our DFT code, r²SCAN single point with density of states (12 atoms, 432 k-points, 2,116-point k-mesh for the density of states): 23 s on 16 vCPUs (AMD EPYC)."]}}